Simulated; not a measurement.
{"formula": "TlCdMoF6", "space_group": "P-31c", "property": "electric field gradients and quadrupole couplings", "method": {"name": "r²SCAN+U (U = 2.7 eV on Mo)", "program": "dft", "known_error": "In our tests on 74 crystals, none a known magnet or with a U, 83 quadrupole couplings lay typically 10% from the measured ones, but small ones can be far off, and in four salts with nearly degenerate d orbitals Fe's Mössbauer splittings were mostly 1.6 to 3 times too large."}, "notes": ["The gradients are for atoms at rest. Vzz is the tensor's principal value of largest size. A coupling is the size of eQVzz/h, for the isotope's tabulated quadrupole moment Q (Stone, IAEA, INDC(NDS)-0833, 2021).", "Spin–orbit coupling is left out, which can move the gradients at and beside Tl. In our tests it moved some heavy elements' by next to nothing, and Bi's in Bi₂Se₃ by over half.", "We haven't compared a gradient at Tl with measurement, so the known error doesn't cover it.", "The gradients are those of the magnetic state, whose order, uneven filling of the orbitals or slight distortion can give a site a gradient or an asymmetry that the structure's symmetry forbids. Where it makes a site's atoms differ, the largest is given. An NQR line leaves out the hyperfine field of that order, which would split it.", "The remaining notes are on the crystal's structure and ground state.", "The gap in r²SCAN+U may be too narrow, but a U on Mo or W can also open a gap in a crystal that is really a metal.", "r²SCAN+U can choose the wrong magnetic order, or give one to a crystal that really has none."], "caution": "Some of these results are doubtful; see the notes after them.", "structure": {"cell": {"a": 5.847, "c": 11.402}, "sites": [["Tl", "2b", 0, 0, 0], ["Cd", "2c", "1/3", "2/3", 0.25], ["Mo", "2d", "2/3", "1/3", 0.25], ["F", "12i", 0.0218, 0.3799, 0.6531]], "relaxed_in": "r²SCAN+U (U = 2.7 eV on Mo)", "starting_structure": "a calculated one from the Alexandria database"}, "values": {"sites": {"Tl": {"Vzz_1e21_V_per_m2": -3.47, "asymmetry": 0.0}, "Cd": {"Vzz_1e21_V_per_m2": 5.96, "asymmetry": 0.0}, "Mo": {"Vzz_1e21_V_per_m2": 1.92, "asymmetry": 0.0, "Vzz_axis": "along c", "isotope": "95Mo", "quadrupole_coupling_size_MHz": 1.02, "highest_NQR_line_MHz": 0.307}, "F": {"Vzz_1e21_V_per_m2": -6.48, "asymmetry": 0.94}}}, "ground_state": {"method": "r²SCAN+U", "program": "dft", "energy_above_hull_meV_per_atom": 41, "magnetic_order": "ferromagnetic", "kind_of_order_is_decided_in_this_method": false}, "notes_on_the_results": {"notes": ["By Löwdin's projections, Mo's d orbitals hold 4.07 electrons, and dxy + dx²−y² − (dxz + dyz)/2 − dz² is −0.06, with z along the axis of Vzz. These counts move charge from anions to cations, so they compare only between sites with like neighbours, and to about 0.03 electron. A positive imbalance makes Vzz more positive, but uneven p orbitals, which aren't counted, often outweigh it.", "Where the asymmetry is near 1, Vzz's sign and axis say little.", "The remaining notes are on the crystal's structure and ground state.", "The magnetic order is undecided, since the lowest states are too close to rank with confidence.", "The gap depends on the order: in r²SCAN+U and on the same k-points, another state, with opposed spins and no net moment, has a gap that is 0.11 eV wider."]}, "run_times": {"this_property": ["r²SCAN+U single point with electric field gradients (18 atoms, 150 k-points, spin-polarised): 28 s on 16 vCPUs (Intel Xeon).", "r²SCAN+U single point (18 atoms, 150 k-points, spin-polarised): 26 s on 16 vCPUs (Intel Xeon).", "Together these used 14 vCPU-minutes."]}}